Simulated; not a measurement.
{"formula": "NaZnRhF6", "space_group": "P-31c", "property": "orbital make-up of the electronic states", "method": {"name": "r²SCAN, with Löwdin's projections of the states", "program": "our DFT code", "known_error": "In our tests on 61 crystals, our DFT code and VASP agreed within 0.05 eV on a centre and 1 point on a share nine times in ten, but another choice of orbitals often changes a share by 10 to 60% of itself, and typically moves a centre by 0.1 eV, or by 0.3 for an early metal's d and 0.7 for a metal's p."}, "notes": ["Our DFT code projects the states on free atoms' orbitals, made orthogonal by Löwdin's method, and our own script averages over energy, so counts and shares are approximate.", "A shell's centre is the mean energy of the middle 80% of its filled states, over all its element's atoms, and its marks are the means around their 10% and 90% points. Its count includes its share of the bonds, so a formally empty shell has one too.", "What a shell has below the lowest energy that is counted, as in the 2s bands of N, O and F, is left out, so its count can be short.", "In our tests against measurement (in arXiv:1505.05245 and arXiv:2007.11150), r²SCAN put the d states of Zn and Cd 1.6 to 3.2 eV too high.", "Energies are from the valence-band top, and states are counted down to −12 eV, or −17 for Zn 3d. A shell may have gaps between its marks, so its centre is a mean and needn't be a level. Weight in a distant band can pull a mark far out, and the centre too.", "The shares of the highest filled and the lowest empty state are means over any states that are degenerate with them. Those within 0.3 eV can differ, since a flatter band nearby can outweigh that state.", "The rest of the states lies in shells that aren't named, such as most elements' outer s, or in no orbital, as between the atoms. Most metals' empty p shells aren't projected on, so their neighbours' counts and shares take in part of that weight.", "The remaining notes are on the crystal's structure and ground state.", "In our tests on compounds of Rh, Ir, Pd, Pt or Au with oxygen or a halogen, the gap in r²SCAN was typically 30 to 50% narrower than HSE06's, which may itself be too wide."], "values": {"filled_shells": {"Zn 3d": {"electrons_per_atom": 10.0, "centre_eV": -4.44, "lower_mark_eV": -6.0, "upper_mark_eV": -2.3}, "Rh 4d": {"electrons_per_atom": 7.1, "centre_eV": -1.74, "lower_mark_eV": -6.1, "upper_mark_eV": 0.0}, "F 2p": {"electrons_per_atom": 5.6, "centre_eV": -4.3, "lower_mark_eV": -6.1, "upper_mark_eV": -2.3}}, "shares_within_0.3_eV_of_the_valence_band_top_percent": {"Rh 4d": 75, "F 2p": 23, "the rest": 2}, "shares_within_0.3_eV_of_the_conduction_band_bottom_percent": {"Rh 4d": 67, "F 2p": 28, "the rest": 5}, "shares_of_the_highest_filled_state_percent": {"Rh 4d": 73, "F 2p": 26, "Zn 3d": 1, "the rest": 1}, "shares_of_the_lowest_empty_state_percent": {"Rh 4d": 67, "F 2p": 27, "the rest": 6}}, "structure": {"cell": {"a": 5.289, "c": 9.59}, "sites": [["Na", "2b", 0, 0, 0], ["Zn", "2c", "1/3", "2/3", 0.25], ["Rh", "2d", "2/3", "1/3", 0.25], ["F", "12i", 0.0077, 0.3582, 0.6394]], "relaxed_in": "r²SCAN", "starting_structure": "a calculated one from the Alexandria database"}, "ground_state": {"method": "r²SCAN", "program": "our DFT code", "energy_above_hull_meV_per_atom": 0, "magnetic_order": "none"}, "run_times": {"this_property": ["Our DFT code, r²SCAN single point with density of states (18 atoms, 108 k-points, 864-point k-mesh for the density of states): 17 s on 16 vCPUs (Intel Xeon)."]}}